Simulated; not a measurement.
{"formula": "NaBF4", "space_group": "Cmcm", "property": "relaxed structure and ground state", "method": {"name": "revPBE+D3", "program": "dft", "in_general": "The crystal is relaxed with density functional theory in a plane-wave PAW code, using revPBE+D3, with spin. That is revPBE, a GGA functional, with the D3(BJ) correction for dispersion forces. DFT starts from a learned potential's guess (PET-MAD or PET-OMat) where that lies near the starting structure, and from the starting structure too where the guess goes far. A few collinear magnetic orders are tried wherever a moment survives, and the relaxation keeps the starting symmetry unless such an order lowers it. All this is at 0 K, for perfectly ordered crystals, without zero-point energy, spin–orbit coupling or a Hubbard U."}, "structure": {"cell": {"a": 6.926, "b": 6.352, "c": 6.938}, "sites": [["Na", "4c", 0, 0.1589, 0.25], ["B", "4c", 0, 0.6581, 0.25], ["F", "8f", 0, 0.2108, 0.5845], ["F", "8g", 0.1662, 0.5282, 0.25]], "relaxed_in": "revPBE+D3", "starting_structure": "a measured one from the Crystallography Open Database", "before_relaxation": {"space_group": "Cmcm", "cell": {"a": 6.837, "b": 6.262, "c": 6.792}, "sites": [["Na", "4c", 0, 0.1552, 0.25], ["B", "4c", 0, 0.6608, 0.25], ["F", "8f", 0, 0.208, 0.5846], ["F", "8g", 0.1644, 0.5312, 0.25]]}}, "values": {"volume_Å3_per_atom": 12.72, "density_g_per_cm3": 2.39, "formation_energy_eV_per_atom": -2.896, "band_gap_eV": 8.13, "least_direct_gap_eV": 8.35, "magnetic_order": "none"}, "measured": ["Measured at an unlisted temperature: a = 6.837 Å, b = 6.262 Å and c = 6.792 Å (Brunton, Acta Crystallographica B, 1968; COD 9007507). The relaxed volume is 5.0% larger. In the measured cell, the relaxed fractional coordinates put every atom within 0.03 Å of its measured place."], "notes_on_the_results": {"notes": ["Relaxed NaBF₄: space group Cmcm, 12 atoms in the primitive cell, 12.72 Å³ per atom, 2.39 g/cm³", "Neighbours: Na has 8 F (2 at 2.34, 2 at 2.46 and 4 at 2.61 Å). B has 4 F at 1.42 Å. F1 has 1 B at 1.42 Å and 2 Na at 2.34 and 2.61 Å. F2 has 1 B at 1.42 Å and 2 Na at 2.46 and 2.61 Å.", "Formation energy: −2.896 eV per atom, from bcc Na (space group Im-3m), α-rhombohedral B (space group R-3m) and F₂ molecules.", "Magnetism: no moments survive from a start with parallel spins.", "Band gap (revPBE+D3): 8.13 eV, indirect, from the zone-boundary point k = (1, 0, 0) to Γ. The least direct gap is 8.35 eV, at Γ. Here k is in the reciprocal axes of the conventional cell."]}, "run_times": {"this_calculation": ["revPBE+D3 single point, 2 runs (12 atoms): 7 s (72 k-points, spin-polarised) and 8 s (256 k-points) on 4 vCPUs.", "revPBE+D3 relaxation (12 atoms, 72 k-points, 7 steps): 6 s on 4 vCPUs (AMD EPYC).", "revPBE+D3 single point with band energies, 2 runs (12 atoms, 72 k-points): 5 s (bands at 91 k-points) and 5 s (bands at 8 k-points) on 4 vCPUs.", "s-dftd3, D3 dispersion energies at several volumes (12 atoms): 1 s on 4 vCPUs (AMD EPYC).", "Together these used 2.1 vCPU-minutes."]}}